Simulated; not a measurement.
{"formula": "Mn5B6", "space_group": "Cmmm", "property": "magnetocrystalline anisotropy and orbital moments", "method": {"name": "r²SCAN with spin–orbit coupling, in the projected form, by second variation, summed by tetrahedra", "program": "dft", "known_error": "On 20 ferromagnetic metals in our tests, given their measured structures and orders, it had the measured easy direction for 16 and the anisotropy constant within a factor of two for 10, but another order can reverse its sign. r²SCAN has no unique form for spins that can tilt. On 60 random magnets with small cells, in the DFT code but with smearing, older PAW data and coarser k-meshes, the spin–orbit part in its multicollinear form, which we trust less, differed from the projected form's by a median of 21%, and had the other sign for 6. In the projected form, second variation came within 10% of self-consistent runs for 56 of the 58 of those that had both."}, "notes": ["The anisotropy field is 2K/M, the magnetic hardness is √(K/μ₀M²), and the bound on the energy product is for a coercivity as large as that field.", "The anisotropy is for 0 K, and includes the dipolar energy. We haven't tested the orbital moments against measurements.", "An element's sites are numbered as they come in the structure.", "The remaining notes are on the crystal's structure and ground state.", "r²SCAN can give a metal moments that are too large, or that the real one lacks, and can choose the wrong order."], "structure": {"cell": {"a": 2.944, "b": 20.538, "c": 2.99}, "sites": [["Mn", "2a", 0, 0, 0], ["Mn", "4i", 0, 0.3827, 0], ["Mn", "4j", 0, 0.1957, 0.5], ["B", "4i", 0, 0.2751, 0], ["B", "4j", 0, 0.0889, 0.5], ["B", "4j", 0, 0.4582, 0.5]], "relaxed_in": "r²SCAN", "starting_structure": "a calculated one, made by putting other elements into a structure from the Materials Project or the Crystallography Open Database and relaxing it with the learned potential PET-OMat"}, "values": {"anisotropy_constant_MJ_per_m3": 0.71, "anisotropy_energy_meV_per_magnetic_atom": 0.081, "easy_axis": "a", "hard_axis": "c", "direction_is_clear_of_the_k_point_error": true, "anisotropy_field_T": 1.2, "magnetic_hardness_parameter": 0.65, "bound_on_the_energy_product_kJ_per_m3": 424, "spin_magnetisation_T": 1.46, "orbital_moments_μB": {"spins along a": {"Mn1": 0.013, "Mn2": 0.018, "Mn3": 0.022, "B3": -0.002}, "spins along b": {"Mn1": 0.007, "Mn2": 0.016, "Mn3": 0.018, "B3": -0.002}}}, "ground_state": {"method": "r²SCAN", "program": "dft", "energy_above_hull_meV_per_atom": 17, "magnetic_order": "ferromagnetic"}, "notes_on_the_results": {"notes": ["Spin–orbit coupling is added to the collinear state by second variation. In r²SCAN the spin moments within atomic spheres are Mn1 2.43, Mn2 2.26, Mn3 2.31, B1 −0.11, B2 −0.09, B3 −0.04 μB.", "The easiest direction is a. Spins along b cost 0.081 meV per magnetic atom more, and along c, the hardest, 0.123. The barrier between the first two is K = 0.71 MJ/m³, to within about 0.02 from the k-points and how they are summed.", "In meV per magnetic atom, the energy along b less that along a is made of +0.074 from spin–orbit coupling in second variation with smearing, +0.004 from removing the smearing and +0.003 from the dipolar fields between the atoms (without a sample's shape). Half the change in each element's spin–orbit energy is Mn +0.073, B +0.000. That splits what two elements cause together equally between them, and would add up to the first part if second order were exact.", "Orbital moments are means over a site's atoms, projected on orthogonalised (Löwdin) atomic orbitals, in second variation, and positive where parallel to the atom's spin.", "The dipolar part is summed over the spin density of the run without spin–orbit coupling. It leaves out each atom's field on itself, taking an atom to be all the points that lie nearest to it.", "In its projected form, r²SCAN sees the spin density only along the direction that is being tested, so a tilt of the spins away from that direction has no exchange field.", "The finest k-mesh has 4,680 points. The directions' energies are summed on it by tetrahedra, which have no smearing but converge more slowly with the k-mesh. The density, the spin and orbital moments and the elements' shares have a Gaussian smearing of 0.1 eV. The PAW data and the cutoff, of 528 eV, are the defaults of the DFT code."]}, "run_times": {"this_property": ["r²SCAN single point (11 atoms, 585 k-points, spin-polarised): 19 s on 4 vCPUs (Intel Xeon).", "NumPy and SciPy, dipolar sum over the spin density: 5 s on 4 vCPUs (Intel Xeon).", "r²SCAN single point with force-theorem magnetic anisotropy, continued from the converged state (11 atoms, 585 k-points, 4,680-point k-mesh for the non-self-consistent bands, spin-polarised): 3.9 min on 4 vCPUs (Intel Xeon).", "Together these used 17 vCPU-minutes."]}}